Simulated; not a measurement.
{"material": "amorphous Si₇₀B₁₅Y₁₅ oxide", "nominal_atomic_percent": {"B": 5.26, "O": 64.91, "Si": 24.56, "Y": 5.26}, "how_its_cells_were_made": "The learned potential PET-MAD-S 1.6 cooled 6 melts of about 98 atoms (starting temperature 4100 to 4500 K) at 110 to 120 K/ps, with its pressure corrected to DFT's, to 45% of their starting temperature, and then to 300 K in a few ps. VASP, in r²SCAN+rVV10 without spin, then relaxed each glass's atoms and volume at 0 K. Springs kept the hot anions from pairing. So fast a quench leaves more disorder than a real glass has, and the composition may really crystallise or unmix.", "cell": "Number 4 of 6. One cell's values scatter about the glass's.", "atoms_in_the_cell": {"B": 5, "O": 63, "Si": 24, "Y": 5}, "structure": {"method": "A learned potential's quench, last relaxed in r²SCAN+rVV10 by our DFT code.", "cubic_cell_side_angstrom": 11.145, "positions_angstrom": {"B": [[8.48, 8.55, 9.77], [0.34, 4.31, 7.84], [7.16, 1.42, 5.18], [6.8, 9.41, 0.35], [5.77, 3.35, 10.74]], "O": [[4.37, 8.53, 8.28], [11.11, 0.89, 10.53], [2.41, 1.54, 9.7], [10.56, 3.09, 2.77], [1.02, 3.16, 7.58], [6.53, 5.04, 6.32], [1.87, 1.27, 1.1], [1.56, 7.59, 2.25], [1.85, 10.2, 10.26], [6.98, 3.91, 10.34], [0.09, 5.85, 0.33], [8.34, 5.21, 8.34], [5.67, 1.99, 10.91], [3.32, 6.29, 0.66], [8.29, 1.57, 4.49], [3.06, 8.86, 5.99], [6.77, 10.79, 11.09], [9.84, 9.05, 6.66], [8.58, 6.03, 1.59], [2.34, 6.47, 5.14], [6.0, 9.12, 1.35], [8.04, 10.31, 3.22], [8.65, 6.72, 6.22], [10.91, 2.28, 5.27], [4.73, 4.16, 11.03], [7.35, 9.58, 5.8], [4.12, 7.43, 2.89], [3.84, 0.33, 2.54], [4.22, 4.66, 5.03], [0.15, 5.05, 8.96], [6.87, 7.23, 3.29], [6.62, 0.85, 8.73], [1.11, 7.51, 7.18], [10.29, 0.55, 3.3], [1.75, 3.9, 5.01], [9.49, 4.07, 10.55], [4.32, 6.0, 7.37], [4.44, 11.01, 9.97], [5.26, 7.1, 5.24], [8.94, 0.39, 7.38], [7.07, 4.46, 2.82], [5.41, 9.41, 4.03], [7.98, 1.48, 1.96], [10.65, 9.48, 0.14], [1.56, 1.45, 3.59], [6.15, 0.6, 4.64], [6.61, 7.12, 7.92], [0.88, 3.35, 10.88], [0.87, 8.56, 4.69], [1.49, 10.17, 2.61], [7.01, 1.92, 6.44], [9.39, 7.56, 9.64], [8.29, 9.53, 8.84], [8.5, 2.65, 8.54], [4.99, 6.55, 9.86], [10.93, 4.78, 6.64], [2.66, 5.23, 2.91], [7.75, 8.55, 10.96], [4.99, 10.44, 6.54], [5.94, 6.15, 1.11], [2.86, 10.7, 7.93], [10.35, 8.5, 2.84], [10.84, 10.19, 8.72]], "Si": [[0.01, 1.9, 3.66], [7.1, 5.95, 2.22], [5.39, 7.79, 3.78], [9.48, 10.08, 7.84], [5.05, 7.08, 8.37], [2.9, 0.01, 9.47], [0.79, 8.79, 3.07], [3.79, 9.61, 7.2], [7.78, 1.42, 7.77], [11.09, 4.6, 10.56], [2.73, 5.06, 4.51], [8.68, 0.63, 3.16], [8.3, 3.98, 9.41], [1.28, 1.78, 10.86], [5.88, 0.58, 10.12], [6.01, 10.24, 5.33], [0.2, 10.42, 10.25], [5.06, 5.66, 5.96], [0.59, 3.43, 5.98], [2.25, 0.47, 2.47], [7.53, 6.02, 7.13], [4.75, 5.79, 0.11], [1.82, 7.85, 5.81], [2.88, 6.66, 2.17]], "Y": [[10.32, 7.01, 7.69], [5.89, 11.07, 2.3], [8.75, 3.59, 1.8], [8.87, 8.63, 4.68], [10.0, 7.55, 0.8]]}}, "density": {"method": "The volume that VASP's r²SCAN+rVV10 gave after the learned potential's quench.", "known_error": "It was 4% from the measured density (root mean square) in 45 oxide glasses and dense films.", "g_per_cm3": 2.62}, "thermal_conductivity": {"method": "Calculated by the harmonic theory of Allen and Feldman, in r²SCAN+rVV10 without spin, by our plane-wave PAW DFT code. That relaxed the cell's atoms again at its volume, to 0.003 eV/Å, and found its force constants by perturbation theory, at 500 eV and Γ. They were interpolated to 4×4×4 wavevectors, with the long-ranged forces of the Born charges. A mode's diffusivity sums its couplings to the others by the heat flux, and we gave that sum's delta function a Gaussian's standard deviation of 1.5 meV, which is four spacings of the lower half of the modes. The modes have Bose–Einstein statistics, and the structure is frozen at every temperature. Anharmonicity, the long free paths of sound waves, any electrons' heat and a film's interfaces are left out.", "known_error": "It usually reads low, and it failed its check on films. For about 55 bulk oxide glasses at room temperature, it gave a median 0.8 of the measured value, and 0.65 to 1.1 for eight in ten. About a quarter of those were measured as diffusivities, which we multiplied by our own heat capacities. For 19 oxide and nitride films the median was 0.8 too, but that range was 0.5 to 1.6, and it predicted the changes between one laboratory's films no better than assuming none. In–Zn and In–Ga–Zn oxides read 0.45 to 0.75, and no oxide of Hf or Zr could be checked. Other temperatures are nearly unchecked, and the cold values can be much lower still, as Si₃N₄'s was at 100 K.", "at_300_k_w_per_m_k": 0.697, "along_x_y_and_z_at_300_k_w_per_m_k": [0.684, 0.667, 0.739], "by_temperature_w_per_m_k": {"100 K": 0.375, "150 K": 0.5, "200 K": 0.586, "250 K": 0.649, "300 K": 0.697, "400 K": 0.764, "500 K": 0.808, "600 K": 0.837}}, "dielectric_response": {"method": "Perturbation theory in r²SCAN+rVV10 by our DFT code, on a shifted 2×2×2 mesh, with the ions' part from the harmonic modes at Γ. One soft mode can dominate that part in a cell.", "known_error": "These weren't themselves checked against measurements. In 356 oxide cells both constants were a median 2% above those of a method in VASP, whose static constant erred by about 25% against measured oxides. That one was 1.6 to 1.8 times too high for five of nine films with much La or Zr, and only 0.4 to 0.6 of the four highest measured constants, those of Nb₂O₅, SrTa₂O₆, LaLuO₃ and a bismuth borate.", "electronic_dielectric_constant": 2.37, "static_dielectric_constant": 5.15, "mean_born_charges_e": {"B": 2.09, "O": -1.67, "Si": 3.22, "Y": 3.49}}, "run_times": ["r²SCAN+rVV10 relaxation, perturbation theory with a field and Allen–Feldman sums in our DFT code (97 atoms): 407 s on 16 vCPUs (AMD EPYC)."]}